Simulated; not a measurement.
{"formula": "Sc2Rh5InGe2", "space_group": "P4/mbm", "property": "orbital make-up of the electronic states", "method": {"name": "r²SCAN, with Löwdin's projections of the states", "program": "our DFT code", "known_error": "In our tests on 61 crystals, our DFT code and VASP agreed within 0.05 eV on a centre and 1 point on a share nine times in ten, but another choice of orbitals often changes a share by 10 to 60% of itself, and typically moves a centre by 0.1 eV, or by 0.3 for an early metal's d and 0.7 for a metal's p."}, "notes": ["Our DFT code projects the states on free atoms' orbitals, made orthogonal by Löwdin's method, and our own script averages over energy, so counts and shares are approximate.", "A shell's centre is the mean energy of the middle 80% of its filled states, over all its element's atoms, and its marks are the means around their 10% and 90% points. Its count includes its share of the bonds, so a formally empty shell has one too.", "Energies are from the Fermi level, and states are counted down to −12 eV, or −17 for Sc 3d, In 5s, In 5p, Ge 4s and Ge 4p. A shell may have gaps between its marks, so its centre is a mean and needn't be a level. Weight in a distant band can pull a mark far out, and the centre too.", "Densities of states are of both spins, and are converged to about 5%, except beside narrow peaks and in dips. Those at the Fermi level are averaged over about 0.1 eV, so beside a steep edge they take in its tail.", "The rest of the states lies in shells that aren't named, such as most elements' outer s, or in no orbital, as between the atoms. Most metals' empty p shells aren't projected on, so their neighbours' counts and shares take in part of that weight.", "The d shell of Sc is wide enough to take in part of the neighbours' states, so its weight in the filled states and at the Fermi level can be too high.", "These states are calculated without spin–orbit coupling, which would split In 5p."], "values": {"filled_shells": {"Sc 3d": {"electrons_per_atom": 1.7, "centre_eV": -2.7, "lower_mark_eV": -6.1, "upper_mark_eV": -0.6}, "Rh 4d": {"electrons_per_atom": 8.4, "centre_eV": -2.89, "lower_mark_eV": -5.0, "upper_mark_eV": -1.3}, "In 5s": {"electrons_per_atom": 1.1, "centre_eV": -6.61, "lower_mark_eV": -7.7, "upper_mark_eV": -3.8}, "In 5p": {"electrons_per_atom": 2.2, "centre_eV": -3.26, "lower_mark_eV": -6.2, "upper_mark_eV": -0.9}, "Ge 4s": {"electrons_per_atom": 1.3, "centre_eV": -10.26, "lower_mark_eV": -11.3, "upper_mark_eV": -5.5}, "Ge 4p": {"electrons_per_atom": 2.8, "centre_eV": -4.62, "lower_mark_eV": -6.4, "upper_mark_eV": -1.6}}, "states_at_the_fermi_level_per_eV_per_atom": 0.32, "mean_states_per_eV_per_atom_in_ranges_from_the_fermi_level": {"−1.5 to 0 eV": 0.55, "−0.3 to 0 eV": 0.3, "0 to 0.3 eV": 0.39, "0 to 1.5 eV": 0.75}, "shares_at_the_fermi_level_percent": {"Rh 4d": 39, "Sc 3d": 23, "Ge 4p": 9, "Ge 4s": 4, "In 5p": 4, "In 5s": 1, "the rest": 21}, "states_at_the_fermi_level_per_eV_per_atom_of_its_element": {"Sc 3d": 0.36, "Rh 4d": 0.24, "In 5s": 0.035, "In 5p": 0.12, "Ge 4s": 0.065, "Ge 4p": 0.14}}, "structure": {"cell": {"a": 9.507, "c": 3.566}, "sites": [["Sc", "4g", 0.1731, 0.6731, 0], ["Rh", "2c", 0, 0.5, 0.5], ["Rh", "8j", 0.0713, 0.2098, 0.5], ["In", "2a", 0, 0, 0], ["Ge", "4g", 0.3746, 0.8746, 0]], "relaxed_in": "r²SCAN", "starting_structure": "a calculated one from the Alexandria database"}, "ground_state": {"method": "r²SCAN", "program": "our DFT code", "energy_above_hull_meV_per_atom": 61, "magnetic_order": "none"}, "notes_on_the_results": {"notes": ["Within 1.5 eV of the Fermi level the density of states, per eV and atom and averaged over about 0.1 eV, is highest (1.22) at +1.05 eV. Within 1.5 eV of the Fermi level it is lowest (0.18) at −0.45 eV."]}, "run_times": {"this_property": ["Our DFT code, r²SCAN single point with density of states (20 atoms, 160 k-points, 882-point k-mesh for the density of states): 64 s on 16 vCPUs (Intel Xeon)."]}}